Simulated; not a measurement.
{"material": "LuCd2", "structure_type": "space group P6/mmm", "space_group": "P6/mmm (191)", "method": "Plane-wave PAW DFT, on a perfect, fully ordered crystal. r²SCAN, PBEsol and RPBE each relaxed it at 0 K within its space group, and searched its primitive cell for a lower electronic or magnetic state. Each keeps its own lattice. The main method is r²SCAN, whose lattice and moments any further method takes, with no such search. Spin–orbit coupling is left out unless it's named. The linearised Boltzmann equation was solved with harmonic phonons and their couplings from density-functional perturbation theory. It leaves out thermal expansion, anharmonicity, defects, and scattering by other electrons or by spins. A mean resistivity is that of the mean conductivity. A mean free path is the Fermi surface's ρλ over the resistivity, unless it's weighted by the current.", "lab_check": "This method missed its lab check. At room temperature the main method differed from the measured phonon-limited resistivities of 10 compounds by a factor of 1.6 on average (7 too low). Studies of one compound can differ by 70%. It differed from 16 less certain values, most of which include defects' resistance, by a factor of 1.9 on average (15 too low).", "conventional_cell_by_method": {"r²SCAN": {"a_A": 4.8725, "c_A": 3.3672}, "PBEsol": {"a_A": 4.8436, "c_A": 3.2925}, "RPBE": {"a_A": 5.0102, "c_A": 3.4183}}, "primitive_cell_in_r²SCAN": {"vectors_A": [[4.8725, 0.0, 0.0], [-2.4362, 4.2197, 0.0], [0.0, 0.0, 3.3672]], "fractional_sites": [["Lu", 0.0, 0.0, 0.0], ["Cd", 0.3333, 0.6667, 0.5], ["Cd", 0.6667, 0.3333, 0.5]]}, "doubts": ["Some of these results are doubtful; see the notes after them."], "by_method": {"PBEsol": {"resistivity_uohm_cm": {"295 K": {"along a": 17.6, "along c": 13.2, "mean": 15.8}, "373 K": {"along a": 22.3, "along c": 16.7, "mean": 20.1}, "673 K": {"along a": 40.7, "along c": 30.1, "mean": 36.4}}, "at_295_K": {"mean_free_path_nm": {"along a": 7.59, "along c": 5.51}, "current_weighted_mean_free_path_nm": {"along a": 8.11, "along c": 6.0}}, "on_the_0_K_Fermi_surface": {"electron_phonon_coupling": 0.427, "transport_coupling": {"along a": 0.417, "along c": 0.608}, "log_mean_phonon_meV": 8.41, "squared_plasma_energy_eV2": {"along a": 27.3, "along c": 51.2}}}, "RPBE": {"resistivity_uohm_cm": {"295 K": {"along a": 18.0, "along c": 14.2, "mean": 16.5}, "373 K": {"along a": 22.9, "along c": 18.0, "mean": 21.0}, "673 K": {"along a": 41.7, "along c": 32.8, "mean": 38.2}}, "at_295_K": {"mean_free_path_nm": {"along a": 7.25, "along c": 5.66}, "current_weighted_mean_free_path_nm": {"along a": 7.73, "along c": 6.16}}, "on_the_0_K_Fermi_surface": {"electron_phonon_coupling": 0.443, "transport_coupling": {"along a": 0.437, "along c": 0.581}, "log_mean_phonon_meV": 7.8, "squared_plasma_energy_eV2": {"along a": 28.2, "along c": 46.5}}}}, "no_result_at_295_K": {"r²SCAN": "Its harmonic phonons have imaginary modes, of up to 3.7i meV, beside which the resistivity has no converged value. With any such modes left out, the bulk's mean came to 19.2 µΩ cm at 295 K, which may be far off.", "r²SCAN with spin–orbit coupling": "Its harmonic phonons have imaginary modes, of up to 3.8i meV, beside which the resistivity has no converged value. With any such modes left out, the bulk's mean came to 19.7 µΩ cm at 295 K, which may be far off."}, "no_result_at_373_K": {"r²SCAN": "Its harmonic phonons have imaginary modes, of up to 3.5i meV, beside which the resistivity has no converged value. With any such modes left out, the bulk's mean came to 24.4 µΩ cm at 373 K, which may be far off.", "r²SCAN with spin–orbit coupling": "Its harmonic phonons have imaginary modes, of up to 3.6i meV, beside which the resistivity has no converged value. With any such modes left out, the bulk's mean came to 25.1 µΩ cm at 373 K, which may be far off."}, "no_result_at_673_K": {"r²SCAN": "Its harmonic phonons have imaginary modes, of up to 2.5i meV, beside which the resistivity has no converged value. With any such modes left out, the bulk's mean came to 44.4 µΩ cm at 673 K, which may be far off.", "r²SCAN with spin–orbit coupling": "Its harmonic phonons have imaginary modes, of up to 2.6i meV, beside which the resistivity has no converged value. With any such modes left out, the bulk's mean came to 45.5 µΩ cm at 673 K, which may be far off."}, "mean_resistivity_at_295_K": {"range_across_methods_as_percent_of_their_mean": 4.4, "over_copper's_in_the_same_functional": {"PBEsol": 9.77, "RPBE": 8.87}}, "notes_on_the_results": {"doubts": ["In r²SCAN, PBEsol, RPBE and r²SCAN with spin–orbit coupling the program warned that its phonons hadn't converged with their meshes.", "Its lattice has imaginary harmonic phonons at 295 K in r²SCAN and r²SCAN with spin–orbit coupling, of up to 3.8i meV. Whether the real crystal keeps this structure wasn't calculated."]}, "run_times": ["r²SCAN relaxation of the crystal, with a search for lower electronic states, in the DFT code (3 atoms): 24 s on 32 vCPUs (AMD EPYC).", "PBEsol relaxation of the crystal, with a search for lower electronic states, in the DFT code (3 atoms): 21 s on 32 vCPUs (AMD EPYC).", "RPBE relaxation of the crystal, with a search for lower electronic states, in the DFT code (3 atoms): 39 s on 32 vCPUs (AMD EPYC).", "r²SCAN phonons and phonon-limited resistivity, in the DFT code, 2 runs (3 atoms): 316 to 342 s each on 32 vCPUs (Intel Xeon).", "PBEsol phonons and phonon-limited resistivity, in the DFT code, 2 runs (3 atoms): 260 to 466 s each on 32 vCPUs (AMD EPYC 9755, Intel Xeon).", "RPBE phonons and phonon-limited resistivity, in the DFT code, 2 runs (3 atoms): 219 to 220 s each on 32 vCPUs (AMD EPYC, Intel Xeon).", "r²SCAN with spin–orbit coupling phonons and phonon-limited resistivity, in the DFT code, 2 runs (3 atoms): 2,648 to 4,847 s each on 32 vCPUs (AMD EPYC, AMD EPYC 9755).", "r²SCAN phonons and phonon-limited resistivity, in the DFT code (3 atoms): 125 s on one H100."]}